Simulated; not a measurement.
{"property": "adsorption energy", "adsorbate": "AlMe3", "adsorbate_name": "trimethylaluminium", "adsorbate_formula": "C3H9Al", "surface": "bare cubic TaN(100), distorted", "series": ["Adsorption of the methylaluminium chlorides on bare cubic TaN(100), distorted, changing the number of Cl", "Adsorption of compounds of Al on bare cubic TaN(100), distorted, changing the ligands", "Adsorption of the compounds MMe3 on bare cubic TaN(100), distorted, changing the central atom M", "Adsorption of AlMe3 on the bare (100) faces of cubic nitrides and carbides, changing the compound"], "definition": "The energy of the slab with one adsorbate, less those of the relaxed clean slab and the free adsorbate, so that a negative one means binding. It has no zero-point, thermal or spin–orbit term.", "method": "Plane-wave PAW DFT, with a dipole correction and Gaussian smearing of 0.2 eV, extrapolated to none. r²SCAN+rVV10 relaxed the slabs at a cutoff of 570 eV with a Γ-centred 3×3 mesh. rev-vdW-DF2 and vdW-DF2 each relaxed the lowest structure and its references again, with no search of its own (so a looser form may be lower in it) and with the slab scaled to its own lattice, at 510 eV (570 for vdW-DF2). The free adsorbate is in a box, at Γ with 0.01 eV of smearing, relaxed from a conformer that the learned potential OrbMol chose. The DFT code's cutoffs are the middle of a smooth edge, and its single points have its search for lower electronic states. The slab's runs have no spin.", "slab": "The slab was cut from the bulk crystal, with 3 atomic layers. The lowest is held at the bulk's places. The best arrangements from annealing with the learned potential PET-MAD-S were at most 0.01 eV lower in DFT. Its cell has 48 Ta and 48 N, and one adsorbate on one side, which is 0.65 per nm².", "search": "The learned potential PET-MAD with D3 and another learned potential proposed poses from 240 starts and 68 further moves. DFT took a few steps in 10 trials, and went on to relax 3. The search was for the whole molecule, and didn't look for its reactions, whose products may lie much lower. Starts were put in contact, so a barrier may lie between the gas and a structure here.", "known_errors": "Against 5 measured energies of small molecules on RuO₂, IrO₂ and TiN, r²SCAN+rVV10 failed our check. It missed them by 0.47 eV on average (41% of their mean), mostly binding too strongly. The other methods' errors in the energies were 31% in rev-vdW-DF2, 17% in vdW-DF2 and 36% in RPBE. None of those adsorbates had Al. Against the RPA on its own structures, on Cu, Ru, Mo and TiN, r²SCAN+rVV10 bound molecules more strongly by 0.42 eV on average (44%, in 38 cases), and atoms and radicals by 0.45 eV (12%, in 17). rev-vdW-DF2 did so by 21% and 13%. In 70 random cases, two searches that were at least as thorough as this one differed by over 0.05 eV in five (by up to 1.2 eV, or about 50%), and in a sixth only one of them found a minimum with the molecule whole. So a lower structure is missed in a few per cent or more. In 25 cases, 1.3 to 2 times the area moved the energy by 0.02 eV on average (1%), and 0.19 at most. On ten metallic faces two more held layers moved CO's and O's energies by 0.06 eV on average (2%), and by 0.13 at most. ", "notes": ["Real cubic TaN has vacancies. This perfect, thin slab distorts, which lifts one top N in four and lowers the energy by about 0.17 eV for each top Ta. That pattern is this cell's, not a measured one, and an adsorbate can change it.", "The energies count from a single molecule, but its vapour can be largely dimers or larger clusters, from which it would bind less strongly.", "The energies here count from a higher, metastable form."], "adsorption_energy_eV": {"r²SCAN+rVV10": -2.47, "rev-vdW-DF2": -2.05, "vdW-DF2": -1.28}, "agreement": "The 3 functionals agree on the sign. They span 1.19 eV, or 48% of r²SCAN+rVV10's value.", "the_same_from_half_of_Al2Me6_eV": {"r²SCAN+rVV10": -1.91, "rev-vdW-DF2": -1.61, "vdW-DF2": -1.06}, "log10_of_the_desorption_rate_per_s": {"about": "Only an estimate, which takes the binding energy for the barrier. Its prefactor of 1e16 per second is assumed, and could be off by two or three powers of ten. Each 0.1 eV of error in the energy is about another, and r²SCAN+rVV10 mostly binds too strongly, so the true rate is probably higher, and may lie outside the range. A reaction may come first.", "150 °C": {"r²SCAN+rVV10": -13, "range_over_the_functionals": [-13, 1]}, "300 °C": {"r²SCAN+rVV10": -6, "range_over_the_functionals": [-6, 5]}}, "in_r²SCAN+rVV10": {"geometry": {"about": "A bond here is a distance within 0.4 Å of the sum of two covalent radii, or 0.3 Å with H.", "binding": "Its Al is bonded to 1 N of the surface; 2 of its C are each bonded to 1 Ta of the surface; 2 of its H are each bonded to 1 Ta of the surface.", "bonds_to_the_surface": {"adsorbate Al (which had bonds to 3 C) to surface N (which had bonds to 5 Ta)": {"ang": [1.91], "bond_index_ICOBI": [0.6]}, "adsorbate C (which had bonds to 1 Al and 3 H) to surface Ta (which had 5 N among its neighbours)": {"ang": [2.53, 2.53], "bond_index_ICOBI": [0.26, 0.26]}, "adsorbate H (which had bonds to 1 C) to surface Ta (which had 5 N among its neighbours)": {"ang": [2.28, 2.28], "bond_index_ICOBI": [0.05, 0.05]}}, "height_of_its_lowest_Al_over_the_outermost_N_ang": 1.92, "its_most_changed_bonds_free_and_adsorbed_ang": {"Al–C": [[1.953, 2.036], [1.953, 2.035], [1.953, 1.969]]}, "angles_free_and_adsorbed_deg": {"at its bonded Al": [[120.0, 120.0, 120.0], [108.1, 108.1, 109.6]]}, "largest_move_in_the_slab_but_for_H_ang": {"N": 0.62}, "shortest_distance_to_its_periodic_images_ang": 7.68}, "parts_of_the_energy_eV": {"straining_the_slab": 0.32, "straining_the_adsorbate": 1.06, "joining_the_two_in_those_shapes": -3.85}, "rVV10's_term_within_the_whole_eV": -0.58, "bader_charges_e": {"net_on_the_adsorbate's_atoms": 0.12, "at_its_closest_bonds_before_and_after": {"adsorbate Al (which had bonds to 3 C)": [2.35, 2.42], "surface N (which had bonds to 5 Ta)": [-1.67, -2.04], "adsorbate C (which had bonds to 1 Al and 3 H)": [-0.75, -0.78], "adsorbate H (which had bonds to 1 C)": [-0.01, 0.01]}}, "dipole_of_the_free_adsorbate_debye": 0.0, "work_function_clean_and_covered_eV": [3.35, 3.22], "d_band_centre_of_the_clean_site_from_the_fermi_level_eV": {"Ta": 0.54}, "other_relaxed_structures": [{"binding": "Its Al is bonded to 1 N of the surface; 2 of its C are each bonded to 1 Ta of the surface.", "closest_bonds": ["adsorbate Al (which had bonds to 3 C) to surface N (which had bonds to 5 Ta), 1.86 Å", "adsorbate C (which had bonds to 1 Al and 3 H) to surface Ta (which had 5 N among its neighbours), 2.51 Å"], "energy_from_the_same_zero_eV": -2.39}], "structure": {"about": "In Å, from the slab's nearest atom, with z along the outward normal.", "cell_ang": [[12.409, 0.0, 0.0], [0.0, 12.409, 0.0], [0.0, 0.0, 26.0]], "adsorbate": ["Al -0.32 0.00 1.88", "C 1.33 0.00 2.96", "H 1.98 0.87 2.81", "H 1.97 -0.88 2.81", "H 1.05 0.00 4.02", "C -1.39 -1.66 2.36", "H -1.89 -1.19 3.22", "H -0.64 -2.36 2.75", "H -2.20 -2.30 1.97", "C -1.38 1.66 2.36", "H -1.89 1.20 3.22", "H -0.63 2.36 2.75", "H -2.19 2.30 1.97"], "nearest_atoms_of_the_slab": ["N 0.00 0.00 0.00", "N -3.23 3.14 0.13", "N -3.23 -3.13 0.13", "Ta -1.70 1.62 -0.15", "Ta -1.70 -1.62 -0.15", "N -0.06 3.14 -0.03", "N -0.06 -3.14 -0.03", "N -3.12 0.00 0.23", "N 3.08 0.00 0.08", "Ta 1.68 1.69 -0.18", "Ta 1.68 -1.69 -0.18", "Ta -1.72 4.76 -0.19", "Ta -1.72 -4.76 -0.19", "N 3.06 -3.13 0.56", "N 3.06 3.13 0.56", "Ta -4.64 -1.45 -0.19", "Ta -4.64 1.45 -0.19"]}}, "as_the_other_functionals_relaxed_it": {"rev-vdW-DF2": {"lattice_longer_by_percent": 0.4, "bond_from_its_Al_to_N_ang": 1.92}, "vdW-DF2": {"lattice_longer_by_percent": 2.9, "binding": "Its Al is bonded to 1 N of the surface; 2 of its C are each bonded to 1 Ta of the surface. Within the slab 1 Ta–N bond opened.", "bond_from_its_Al_to_N_ang": 1.95}}, "orbital_levels_from_the_vacuum_eV": {"about": "An empty level within 1.2 eV of the vacuum is left out.", "r²SCAN+rVV10": {"free_adsorbate": {"highest_filled": -6.51}}}, "runs_below": "They are those on the slab with its adsorbate, and any that ran out of memory. The references' had like inputs, and are left out with their warnings. The first steps were stopped after six on purpose, which the DFT code can call a failure.", "run_times": ["run in the DFT code that needed more memory, 15 runs: 50 to 227 s each on 8 vCPUs (AMD EPYC).", "relaxations with a learned potential, and not DFT, 2 runs (109 atoms): 1 to 31 s each on one shared H100.", "anneals by molecular dynamics, and relaxations with a learned potential, and not DFT (109 atoms): 27 s on one shared H100.", "search for poses with the learned potential PET-MAD-S 1.6.0 and D3 (109 atoms): 767 s on 16 vCPUs (AMD EPYC).", "r²SCAN+rVV10 first steps from several poses in the DFT code, 3 runs (109 atoms): 832 to 1,741 s each on 16 vCPUs (AMD EPYC).", "r²SCAN+rVV10 relaxation, 3 runs (109 atoms): 350 to 873 s each on 16 vCPUs (AMD EPYC).", "r²SCAN+rVV10 single point, 2 runs (109 atoms): 353 to 816 s each on 16 vCPUs (AMD EPYC).", "rev-vdW-DF2 relaxation (109 atoms): 640 s on 16 vCPUs (AMD EPYC).", "rev-vdW-DF2 single point (109 atoms): 108 s on 16 vCPUs (AMD EPYC).", "vdW-DF2 relaxation (109 atoms): 709 s on 16 vCPUs (AMD EPYC).", "vdW-DF2 single point (109 atoms): 156 s on 16 vCPUs (AMD EPYC)."]}